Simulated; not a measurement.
{"formula": "Ba2GdUO6", "space_group": "C2/m", "property": "refractive index and optical absorption", "method": {"name": "r²SCAN+U by independent particles, moved to HSE06's gap, without excitons, local fields, phonons or spin–orbit coupling", "program": "dft", "known_error": "We have no test on magnets, and in our tests on 54 other crystals with direct gaps over 1.2 eV, it missed the refractive index measured below the gap by 3% on average."}, "notes": ["Spin–orbit coupling, which is left out, splits a partly filled f shell, and may change the gap and this spectrum markedly.", "The onsets share the error of HSE06's gap. We have no test on such magnets, and in our tests on four magnetic dioxides of actinides HSE06 missed the measured gap by 0.3 eV on average.", "Coordinates of k are in the reciprocal axes of the conventional cell.", "The remaining notes are on the crystal's structure and ground state.", "The ground state's moments on uranium are the spins alone, without the orbital moments that spin–orbit coupling brings. The real moments on uranium, and their order, may be quite different, or they may vanish.", "In our tests on UO₂, CeO₂ and CeF₃, the gap in r²SCAN+U was about 1 to 3 eV too narrow (against the measured gaps in Chen and Kaltsoyannis, J. Phys. Chem. C 126, 11426, 2022; Lukens et al., Chemical Science, 2023; and Itoh et al., Journal of Luminescence, 2009).", "With spin–orbit coupling a gap in r²SCAN+U is usually too narrow, so it needn't be nearer the real one than the gap without.", "r²SCAN+U can choose the wrong magnetic order, or give one to a crystal that really has none."], "caution": "The crystal's structure or ground state is in some doubt; see the notes after the results.", "structure": {"cell": {"a": 10.7, "b": 6.183, "c": 6.235, "beta": 125.51}, "sites": [["Ba", "4i", 0.2497, 0, 0.7416], ["Gd", "2a", 0, 0, 0], ["U", "2d", 0, 0.5, 0.5], ["O", "4i", 0.2586, 0, 0.1803], ["O", "8j", 0.0433, 0.2567, 0.3018]], "relaxed_in": "r²SCAN+U (U = 1 eV on uranium)", "starting_structure": "a calculated one from the Open Quantum Materials Database"}, "values": {"refractive_index_at_long_wavelengths": 2.0, "electronic_permittivity": 4.0, "refractive_index_at_589_nm": 2.04, "refractive_index_at_589_nm_by_polarisation": {"along b": 2.03, "perpendicular to the bc plane": 2.03, "along c": 2.05}, "birefringence_at_long_wavelengths": 0.021, "birefringence_at_589_nm": 0.023, "abbe_number": 36, "onset_of_direct_absorption_at_1_per_μm_eV": 5.33, "onset_above_band_gap_eV": 1.49, "onset_of_direct_absorption_at_10_per_μm_eV": 5.56, "direct_absorption_at_589_nm_per_μm": 0, "efficiency_of_an_ideal_solar_cell_0.5_μm_thick_by_direct_absorption_percent": 0.0}, "ground_state": {"method": "r²SCAN+U", "program": "dft", "energy_above_hull_meV_per_atom": 0, "magnetic_order": "ferromagnetic", "kind_of_order_is_decided_in_this_method": false}, "notes_on_the_results": {"notes": ["Every transition is moved up by 1.19 eV, which makes the least direct gap 3.86 eV, as in HSE06. That is also its band gap, to within 0.02 eV.", "The transition across r²SCAN+U's least direct gap, at the zone-boundary point k = (0, 0, 0.5), is forbidden or nearly so: its Kane energy 2|p|²/m is under 0.01 eV. The first transition at that point whose mean Kane energy is 1 eV or more lies 1.72 eV higher.", "Direct absorption that is under 1 per μm, but can still matter in a thick piece, begins at the least direct gap of 3.86 eV.", "The polarisations' onsets lie close together: their spread, from where one reaches 1 per μm to where all do, is 0.06 eV.", "Up to 11 eV, the mean ε₂, smoothed by 0.1 eV, has peaks of 3.7 at 6.2 eV and 6.9 at 8.8 eV.", "In a magnet one shift for all transitions is crude, and those within an ion's own shell, which colour many such crystals, are missing. With uranium, spin–orbit coupling could lower the edge by anything from almost nothing to about 1.2 eV, and no value from this spectrum is corrected for that. If p, d or f levels of uranium form a band edge, spin–orbit coupling mixes them, which can brighten a weak or forbidden transition, though not one that parity forbids. r²SCAN+U misplaces the f levels of Gd and uranium, so the transitions from or to them are unreliable.", "The remaining notes are on the crystal's structure and ground state.", "The crystal's relaxation began in space group P-1 with 10 atoms in the primitive cell, and ended within 0.03 Å of the higher symmetry of space group C2/m.", "Learned potentials relaxed some other structures of this formula and put them higher, and DFT didn't calculate them, so one may still be lower.", "The magnetic order is undecided, since the lowest states are too close to rank with confidence.", "The gap depends on the order: in r²SCAN+U and on the same k-points, another state, with opposed spins and no net moment, has a gap that is 0.12 eV wider."]}, "run_times": {"this_property": ["HSE06 single point with band energies, 2 runs (10 atoms, 48 k-points, bands at 5 k-points, spin-polarised): 1.9 to 3.7 min each on 16 vCPUs.", "PBEsol+U single point, 2 runs (10 atoms, 16 k-points, spin-polarised): 12 to 17 s each on 4 vCPUs (Intel Xeon).", "PBEsol+U search for the lowest filling of the orbitals (10 atoms, 16 k-points, spin-polarised, light settings): 63 s on 4 vCPUs (Intel Xeon).", "r²SCAN+U single point with independent-particle optics, 2 runs (10 atoms, 6×6×6 k-mesh, spin-polarised): 46 s (1 k-point for the optics, 52 empty bands) and 9.2 min (69 empty bands, k·p interpolation between the k-points) on 16 vCPUs (Intel Xeon).", "Together these used 4.2 vCPU-hours."]}}